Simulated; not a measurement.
{"formula": "Au8Sn2Si", "space_group": "C2/m", "property": "Mössbauer parameters", "of": {"nucleus": "119Sn"}, "method": {"name": "r²SCAN", "program": "dft", "known_error": "In our tests its isomer shifts missed 27 measured ones by 0.12 mm/s on average, and its splittings were typically a quarter off, and too large for tin(II)."}, "notes": ["The parameters are for atoms at rest. Velocities are for the γ ray of 23.87 keV. The splitting has the sign of eQVzz, for the excited level's tabulated quadrupole moment Q of −132 mb (Stone, IAEA, INDC(NDS)-0833, 2021).", "The isomer shift is against CaSnO₃ or SnO₂, from the density at the nucleus by a straight line that is fitted to the measured shifts of 27 sites. How well it ranks similar crystals hasn't been tested.", "Spin–orbit coupling is left out, which can move the gradients at and beside Au and Sn. In our tests it moved some heavy elements' by next to nothing, and Bi's in Bi₂Se₃ by over half."], "values": {"sites": {"Sn": {"isomer_shift_mm_per_s": 2.44, "quadrupole_splitting_mm_per_s": -0.5, "Vzz_1e21_V_per_m2": 5.88, "asymmetry": 0.35, "Vzz_axis": "at 70° to its shortest bond (to Au)"}}}, "structure": {"cell": {"a": 18.243, "b": 4.2, "c": 5.58, "beta": 93.96}, "sites": [["Au", "4i", 0.0752, 0, 0.6229], ["Au", "4i", 0.1329, 0, 0.1323], ["Au", "4i", 0.2588, 0, 0.8298], ["Au", "4i", 0.4701, 0, 0.746], ["Sn", "4i", 0.323, 0, 0.4008], ["Si", "2a", 0, 0, 0]], "relaxed_in": "r²SCAN", "starting_structure": "a calculated one from the Alexandria database"}, "ground_state": {"method": "r²SCAN", "program": "dft", "energy_above_hull_meV_per_atom": 46, "magnetic_order": "none"}, "notes_on_the_results": {"notes": ["By Löwdin's projections, Sn's valence shell holds 1.73 s and 2.74 p electrons, of which the p orbital along the axis of Vzz holds 0.93 electrons, and the two across it 0.90 each on average. These counts move charge from anions to cations, so they compare only between sites with like neighbours, and to about 0.03 electron. In our tests an imbalance of under 0.2 electron followed the gradient poorly. In a few test crystals an s electron was worth about +3.6 mm/s of shift, and a p electron −0.4."]}, "run_times": {"this_property": ["r²SCAN single point with electric field gradients, 2 runs (11 atoms): 14 s (450 k-points) and 23 s (900 k-points) on 16 vCPUs (AMD EPYC).", "r²SCAN single point (11 atoms, 450 k-points): 19 s on 16 vCPUs (AMD EPYC).", "Together these used 15 vCPU-minutes."]}}